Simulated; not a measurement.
{"formula": "PdCu2Ga3", "space_group": "Pmc2_1", "property": "electric field gradients and quadrupole couplings", "method": {"name": "r²SCAN", "program": "our DFT code", "known_error": "In our tests on 74 crystals, 83 quadrupole couplings of various elements lay typically 10% from the measured ones, and within 25% four times in five, though small ones can be far off."}, "notes": ["The gradients are for atoms at rest. Vzz is the tensor's principal value of largest size. A coupling is the size of eQVzz/h, for the isotope's tabulated quadrupole moment Q (Stone, IAEA, INDC(NDS)-0833, 2021). A site's number counts its element's sites in the structure's order.", "The gradient at Pd is what is left of large parts that cancel. In our repeats of gradients over 0.3 × 10²¹ V/m² that passed our other checks, our DFT code's and VASP's sizes differed by over a quarter at 3 of 36 sites of Pd and 12 of 55 of Pt."], "caution": "Some of these results are doubtful; see the notes after them.", "values": {"sites": {"Pd": {"Vzz_1e21_V_per_m2": 3.82, "asymmetry": 0.38, "isotope": "105Pd", "quadrupole_coupling_size_MHz": 61.0, "highest_NQR_line_MHz": 17.8}, "Cu1": {"Vzz_1e21_V_per_m2": -1.42, "asymmetry": 0.29, "Vzz_axis": "at 39° to its shortest bond (to Ga)", "isotope": "63Cu", "quadrupole_coupling_size_MHz": 7.55, "highest_NQR_line_MHz": 3.83}, "Cu2": {"Vzz_1e21_V_per_m2": 1.21, "asymmetry": 0.21, "Vzz_axis": "along c", "isotope": "63Cu", "quadrupole_coupling_size_MHz": 6.42, "highest_NQR_line_MHz": 3.23}, "Ga1": {"Vzz_1e21_V_per_m2": 4.65, "asymmetry": 0.5, "isotope": "69Ga", "quadrupole_coupling_size_MHz": 19.2, "highest_NQR_line_MHz": 10.0}, "Ga2": {"Vzz_1e21_V_per_m2": -8.77, "asymmetry": 0.35, "isotope": "69Ga", "quadrupole_coupling_size_MHz": 36.3, "highest_NQR_line_MHz": 18.5}, "Ga3": {"Vzz_1e21_V_per_m2": 4.62, "asymmetry": 0.34, "isotope": "69Ga", "quadrupole_coupling_size_MHz": 19.1, "highest_NQR_line_MHz": 9.74}}}, "structure": {"cell": {"a": 3.944, "b": 8.359, "c": 5.164}, "sites": [["Pd", "2a", 0, 0.0933, 0], ["Cu", "2a", 0, 0.2359, 0.4821], ["Cu", "2b", 0.5, 0.4429, 0.548], ["Ga", "2a", 0, 0.4095, 0.867], ["Ga", "2b", 0.5, 0.0948, 0.667], ["Ga", "2b", 0.5, 0.2628, 0.1721]], "relaxed_in": "r²SCAN", "starting_structure": "a calculated one from the Alexandria database"}, "ground_state": {"method": "r²SCAN", "program": "our DFT code", "energy_above_hull_meV_per_atom": 54, "magnetic_order": "none"}, "notes_on_the_results": {"notes": ["At Cu1, a coarser mesh of k-points changes the gradient by 7%.", "At Cu2, a coarser mesh of k-points changes the gradient by 5%.", "By Löwdin's projections, Cu1's d orbitals hold 9.72 electrons, and dxy + dx²−y² − (dxz + dyz)/2 − dz² is −0.02, with z along the axis of Vzz; Cu2's d orbitals hold 9.70 electrons, and dxy + dx²−y² − (dxz + dyz)/2 − dz² is −0.01, with z along the axis of Vzz. These counts move charge from anions to cations, so they compare only between sites with like neighbours, and to about 0.03 electron. A positive imbalance makes Vzz more positive, but uneven p orbitals, which aren't counted, often outweigh it.", "At Pd, Ga1, Ga2 and Ga3, a coarser mesh of k-points may change the gradient by up to a quarter, or by 0.04 × 10²¹ V/m² where it is small."]}, "run_times": {"this_property": ["Our DFT code, r²SCAN single point with electric field gradients (12 atoms, 1,080 k-points): 62 s on 16 vCPUs (Intel Xeon).", "Our DFT code, r²SCAN single point with electric field gradients (12 atoms, 504 k-points): 1.9 min on 4 vCPUs (Intel Xeon).", "Our DFT code, r²SCAN single point (12 atoms, 504 k-points): 2.5 min on 4 vCPUs (Intel Xeon).", "Together these used 34 vCPU-minutes."]}}